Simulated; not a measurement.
{"formula": "ScF3", "space_group": "Pm-3m", "property": "quasiparticle band gap", "method": {"name": "G₀W₀ from r²SCAN, without phonons or spin–orbit coupling", "program": "dft", "known_error": "In our tests on 11 crystals to which it gave over 7 eV, G₀W₀ from r²SCAN missed the measured band gap by 0.45 eV on average and by up to 0.9, and was too wide in all five oxides and too narrow in three of four fluorides."}, "notes": ["Excitons absorb light below this gap: in our calculations on halides by 0.1 eV in a network with a narrow gap, as in PbI₂, and by 0.5 to 2.3 eV where the gap is wide or the complexes are separate, as in NaCl, LiF and Cs₂TiBr₆.", "The DFT code gives the quasiparticle levels, and our own scripts extrapolate them in plane waves and k-points and interpolate them onto a denser mesh of k-points."], "values": {"band_gap_eV": 11.7, "gap_type": "indirect", "valence_top_at": "R", "conduction_bottom_at": "Γ", "least_direct_gap_eV": 12.22, "least_direct_gap_at": "Γ", "numerical_error_eV": 0.09, "quasiparticle_weight_at_valence_top": 0.78, "quasiparticle_weight_at_conduction_bottom": 0.82, "gap_between_the_same_states_in_r²SCAN_eV": 6.98, "gap_between_the_same_states_with_bare_exchange_eV": 22.3}, "structure": {"cell": {"a": 4.03}, "sites": [["Sc", "1a", 0, 0, 0], ["F", "3d", 0.5, 0, 0]], "relaxed_in": "r²SCAN", "starting_structure": "a calculated one from the Materials Project"}, "ground_state": {"method": "r²SCAN", "program": "dft", "energy_above_hull_meV_per_atom": 0, "band_gap_eV": 6.98, "magnetic_order": "none"}, "notes_on_the_results": {"notes": ["On 128 k-points, with the screening and the empty bands cut off at 100 eV, G₀W₀'s gap is an unconverged 11.39 eV. Extrapolating the mesh, from 32 and 128 points, changes that by 0.00 eV. Extrapolating the basis, by runs with harder PAW files and cutoffs of up to 600 eV on a coarser mesh, changes it by +0.30 eV. The numerical error is about ±0.09 eV, mostly from the basis.", "Leaving out phonons usually makes so wide a gap wider than the real one, but G₀W₀ itself can fall short here, and the two errors then partly cancel: against measured gaps with the phonons' narrowing removed, G₀W₀ from r²SCAN was 0.3 eV too narrow in MgO and 0.9 in LiF.", "The remaining notes are on the crystal's structure and ground state.", "The crystal's relaxation began in space group R32 with 4 atoms in the primitive cell, and ended within 0.03 Å of the higher symmetry of space group Pm-3m."]}, "run_times": {"this_property": ["G₀W₀@r²SCAN quasiparticle energies with their ground state, 5 runs (4 atoms): from 5 s (2×2×2 k-mesh, 165 bands, 100 eV screening cutoff) to 40 s (2×2×2 k-mesh, 1,205 bands, 400 eV screening cutoff) on 4 vCPUs (Intel Xeon), summing to 77 s.", "G₀W₀@r²SCAN quasiparticle energies with their ground state (4 atoms, 2×2×2 k-mesh, 2,201 bands, 600 eV screening cutoff): 21 s on 16 vCPUs (AMD EPYC).", "r²SCAN single point with band energies (4 atoms, 128 k-points, bands at 8 k-points): 6 s on 4 vCPUs (Intel Xeon).", "Together these used 11 vCPU-minutes."]}}